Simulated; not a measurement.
{"formula": "C4H6Mn2O6", "space_group": "P2_1/c", "property": "relaxed structure and formation energy", "method": {"name": "r²SCAN+U+rVV10 (U = 1.7 eV on Mn)", "program": "dft", "known_error": "On molecular and organic crystals with hydrogen in our tests, none with a Hubbard U, it put 14 formation energies 0.1 eV per atom below their measured enthalpies, and made volumes 5% too small, on average. Its competing phases and elements may have used any of our builds. Put on one zero, their energies agreed within 0.13 meV per atom in nine of ten, but about one magnetic run in fifty ended in another state."}, "notes": ["A learned potential took the relaxation's first steps, and DFT finished it. No distortion of lower symmetry was looked for, except any that an order of spins or orbitals brings, so the crystal may be unstable against one.", "The hull is built from a list of measured and predicted phases of these elements, in the same method. Most of those were relaxed by a learned potential and then loosely by DFT, which in a few left the potential's cell as it was.", "The energies of the metals with a U, and of O₂, F₂ and Cl₂, each have a shift that is fitted to measured formation enthalpies.", "The formation energy leaves out zero-point energy, which matters with so much hydrogen.", "An organic compound can lie far above the hull and still keep, since its bonds change only over high barriers.", "The groups are judged by their atoms' distances, and leave out bonds to metals.", "A label such as H1 counts that element's sites, in the structure's order.", "The formation energy is relative to Mn's fitted energy, H₂ molecules, graphite and O₂'s fitted energy.", "Our list of phases has no other structure of this formula, so none was compared.", "In our tests on oxides of divalent Mn or Ni, the gap in r²SCAN with a U was mostly too narrow, by up to 1.8 eV.", "r²SCAN+U+rVV10 can choose the wrong magnetic order, or give one to a crystal that really has none."], "structure": {"cell": {"a": 7.911, "b": 7.407, "c": 5.836, "beta": 92.06}, "sites": [["Mn", "4e", 0.0267, 0.1017, 0.2571], ["H", "4e", 0.194, 0.6851, 0.9247], ["H", "4e", 0.4357, 0.6917, 0.55], ["H", "4e", 0.4926, 0.5297, 0.7585], ["C", "4e", 0.3009, 0.1414, 0.9113], ["C", "4e", 0.4816, 0.0762, 0.9154], ["O", "4e", 0.0746, 0.6596, 0.9097], ["O", "4e", 0.1842, 0.0263, 0.9448], ["O", "4e", 0.2736, 0.1945, 0.3725]], "relaxed_in": "r²SCAN+U+rVV10 (U = 1.7 eV on Mn)", "before_relaxation": {"source": "a measured one from the Crystallography Open Database", "space_group": "P2_1/c", "cell": {"a": 7.923, "b": 7.432, "c": 5.874, "beta": 92.41}, "sites": [["Mn", "4e", 0.0263, 0.1015, 0.2581], ["H", "4e", 0.176, 0.682, 0.938], ["H", "4e", 0.446, 0.6768, 0.547], ["H", "4e", 0.4937, 0.5349, 0.7359], ["C", "4e", 0.2992, 0.14, 0.9113], ["C", "4e", 0.4805, 0.0758, 0.9155], ["O", "4e", 0.073, 0.6597, 0.9106], ["O", "4e", 0.1834, 0.0244, 0.946], ["O", "4e", 0.2722, 0.198, 0.3698]]}}, "values": {"formation_energy_eV_per_atom": -1.062, "energy_above_hull_meV_per_atom": 76, "band_gap_eV": 3.49, "gap_is_direct": false, "least_direct_gap_eV": 3.62, "density_g_per_cm3": 2.53, "volume_Å3_per_atom": 9.49, "magnetic_order": "antiferromagnetic", "kind_of_order_is_decided_in_this_method": true, "net_moment_μB_per_formula_unit": 0.0, "covalent_groups_of_non_metals_per_formula_unit": {"OH": 2, "C4H4O4": 1}, "dimensions_of_bonding": 3, "is_polar": false, "nearest_neighbours_Å": {"H–O": 0.96, "H–C": 1.09, "C–O": 1.25, "Mn–O": 2.16}, "neighbours": {"Mn": "6 O at 2.16 to 2.31 Å [MnO₆ octahedron, angles 79 to 105°]", "H1": "1 O at 0.96 Å", "H2 and H3": "1 C at 1.09 to 1.10 Å", "C1": "2 O at 1.25 and 1.28 Å (124° apart) and 1 C at 1.51 Å", "C2": "2 H at 1.09 and 1.10 Å (107° apart) and 2 C at 1.51 and 1.52 Å (C–C–C 114°)", "O1": "1 H at 0.96 Å and 3 Mn (2 at 2.16 and 1 at 2.17 Å)", "O2": "1 C at 1.28 Å and 2 Mn at 2.22 and 2.31 Å", "O3": "1 C at 1.25 Å and 1 Mn at 2.16 Å (C–O–Mn 121°)"}, "shortest_distances_of_other_pairs_Å": {"Mn–Mn": 3.25}, "lowest_mixture_of_other_formulas": [{"formula": "Mn(OH)2", "space_group": "P-3m1", "share_of_atoms": 0.417, "formation_energy_eV_per_atom": -1.465, "structure_is_from": "the Materials Project"}, {"formula": "H2O", "space_group": "R-3", "share_of_atoms": 0.25, "formation_energy_eV_per_atom": -1.085, "structure_is_from": "the Materials Project"}, {"formula": "C", "share_of_atoms": 0.194}, {"formula": "MnCO3", "space_group": "R-3c", "share_of_atoms": 0.139, "formation_energy_eV_per_atom": -1.842, "structure_is_from": "the Materials Project"}], "energy_above_that_mixture_meV_per_atom": 76}, "measured": ["Measured at 120 K: a = 7.923 Å, b = 7.432 Å, c = 5.874 Å and β = 92.41° (Saines et al., Chemical Science, 2011; COD 1515486). The relaxed volume is 1.1% smaller. In the measured cell, the relaxed fractional coordinates put every atom but H within 0.04 Å of its measured place, and every H within 0.17 Å. A measured place of H is often rough, above all where it was found with X-rays, which hardly see H and put it too near the atom that it is bonded to.", "Measured: volume 9.60 Å³/atom (120 K, diffraction)."], "notes_on_the_results": {"notes": ["Through its 6 O, Mn shares edges with 2 Mn, and corners with 4 Mn (Mn–O–Mn 115 to 119°). That count leaves out C.", "The relaxed crystal is itself among the listed phases, and the Materials Project or the COD lists a sample in its space group.", "Occupations of the d shells' natural orbitals, out of 1 for each spin, with U = 1.7 eV on Mn: Mn, majority 1.00 × 3, 0.99 × 2 and minority 0.09, 0.08, 0.03, 0.02 × 2.", "The band gap is indirect, from the zone-boundary point k = (0.5, 0.5, 0) to a point near k = (0.06, 0.06, −0.18). The least direct gap lies at the zone-boundary point k = (0.5, 0.5, 0). Here k is in the reciprocal axes of the conventional cell."]}, "run_times": {"relaxation_and_ground_state": ["The learned potential PET-OMat, first guess at the structure, which DFT may not use (36 atoms): 13 s on 4 vCPUs (Intel Xeon).", "r²SCAN+U+rVV10 single point, 22 runs (spin-polarised): from 7 s (36 atoms, 24 k-points, light settings) to 33 s (36 atoms, 120 k-points) on 16 vCPUs (AMD EPYC), summing to 4.6 min.", "r²SCAN+U+rVV10 relaxation (36 atoms, 36 k-points, spin-polarised, 10 steps): 33 s on 16 vCPUs (AMD EPYC).", "r²SCAN+U+rVV10 single point with band energies, 3 runs (36 atoms, 120 k-points, spin-polarised): from 30 s (bands at 23 k-points) to 51 s (bands at 111 k-points) on 16 vCPUs (AMD EPYC), summing to 1.9 min.", "Together these used 1.9 vCPU-hours."]}}